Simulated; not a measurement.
{"material": "amorphous Fe₇₄B₁₆Si₁₀", "nominal_atomic_percent": {"B": 16.0, "Fe": 74.0, "Si": 10.0}, "how_its_cells_were_made": "The learned potential PET-OMat-S 1.0 cooled 4 melts of about 100 atoms (starting temperature 2400 to 2600 K) at 67 to 72 K/ps, with its pressure corrected to DFT's, to 45% of their starting temperature, and then to 300 K in a few ps. VASP, in r²SCAN at one k-point, with collinear spin from a ferromagnetic start, then relaxed each glass's atoms and volume at 0 K. So fast a quench leaves more disorder than a real glass has, and the composition may really crystallise or unmix.", "cell": "Number 3 of 4. One cell's values scatter about the glass's.", "atoms_in_the_cell": {"B": 16, "Fe": 74, "Si": 10}, "structure": {"method": "A learned potential's quench, relaxed in r²SCAN by VASP.", "cubic_cell_side_angstrom": 10.274, "positions_angstrom": {"B": [[1.89, 8.81, 2.92], [2.93, 7.68, 8.32], [3.57, 1.52, 1.52], [9.28, 8.31, 1.5], [2.91, 6.08, 7.61], [1.48, 0.24, 5.86], [2.98, 2.87, 0.43], [5.37, 5.0, 9.82], [2.36, 3.89, 4.46], [7.7, 3.33, 7.02], [9.9, 5.0, 2.08], [5.58, 9.32, 6.92], [4.97, 9.85, 4.07], [8.2, 4.37, 9.6], [5.36, 8.81, 1.13], [10.23, 0.9, 2.55]], "Fe": [[9.32, 3.21, 0.59], [5.48, 6.69, 0.91], [3.58, 4.22, 8.87], [1.31, 4.36, 0.73], [4.48, 3.69, 4.72], [2.68, 7.4, 4.15], [9.19, 5.36, 4.08], [7.31, 8.58, 0.91], [10.17, 0.88, 9.23], [2.96, 9.7, 4.5], [6.85, 4.6, 5.45], [2.18, 8.66, 6.53], [8.64, 2.87, 5.23], [6.15, 5.18, 2.96], [9.73, 5.64, 9.15], [6.61, 6.81, 6.87], [2.33, 1.92, 4.85], [2.72, 3.18, 2.57], [5.35, 7.87, 3.03], [4.31, 7.71, 6.58], [8.39, 1.33, 3.2], [0.02, 1.13, 4.65], [10.09, 9.59, 7.16], [6.61, 4.58, 8.24], [4.33, 1.41, 3.54], [0.58, 4.05, 5.46], [5.34, 0.38, 0.19], [0.55, 9.02, 4.7], [2.54, 7.06, 1.7], [0.8, 9.45, 1.26], [8.41, 1.3, 7.18], [6.35, 0.77, 5.43], [2.16, 6.25, 9.64], [2.04, 0.58, 7.77], [0.52, 2.03, 6.82], [2.74, 5.54, 5.61], [7.45, 2.41, 9.17], [0.22, 6.71, 0.78], [9.44, 3.44, 8.19], [0.72, 7.14, 7.56], [8.9, 0.24, 1.1], [5.99, 0.71, 8.06], [7.35, 6.34, 9.64], [6.35, 8.69, 5.06], [6.77, 4.27, 0.77], [8.22, 3.8, 2.71], [3.96, 9.52, 8.3], [0.3, 3.1, 3.09], [2.68, 0.52, 10.2], [6.48, 2.57, 3.93], [1.42, 5.34, 3.17], [1.01, 1.87, 0.98], [3.69, 8.3, 0.03], [5.07, 6.33, 4.85], [6.15, 8.5, 9.02], [8.17, 6.34, 1.76], [4.09, 0.59, 6.18], [1.91, 0.7, 2.83], [4.69, 6.55, 8.76], [9.35, 8.49, 9.72], [3.83, 4.87, 0.89], [1.6, 2.71, 9.02], [1.22, 4.77, 7.72], [3.76, 9.66, 2.11], [6.38, 10.23, 2.58], [1.43, 8.86, 9.18], [5.17, 2.77, 10.07], [0.16, 7.42, 3.01], [8.95, 5.33, 6.59], [5.66, 2.77, 6.86], [7.58, 9.26, 7.15], [2.93, 3.21, 6.68], [8.91, 7.72, 5.56], [8.23, 8.78, 3.22]], "Si": [[3.92, 1.77, 8.38], [7.83, 0.01, 9.28], [8.52, 10.07, 5.2], [4.75, 5.09, 6.8], [8.66, 7.36, 7.88], [3.79, 5.5, 3.14], [7.09, 1.91, 1.3], [0.63, 6.54, 5.24], [5.02, 3.23, 2.18], [7.29, 6.73, 4.22]]}}, "density": {"method": "The volume that VASP's r²SCAN gave after the learned potential's quench.", "known_error": "Against 31 measured amorphous metals it was 3% high on average, and its root-mean-square error in a change was 9%.", "g_per_cm3": 7.02}}